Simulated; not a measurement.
{"material": "Hf9Ni11", "space_group": "I4/m (87)", "method": "Plane-wave PAW DFT in our DFT code, on a perfect, fully ordered crystal, which may really be disordered, or stable only at another pressure or temperature. The main method, r²SCAN, relaxed it at 0 K within its space group, and searched its primitive cell for a lower electronic or magnetic state. Its Fermi surface is in r²SCAN, PBEsol, LAK (the meta-GGA of Lebeda, Aschebrock and Kümmel), HSE06 and r²SCAN with spin–orbit coupling, all from that structure and any moments, with no further search. Spin–orbit coupling is left out unless it's named. The interpolated bands were cut into sheets at a row of energies, for a thermal mean at 295 K, and Chambers's formula was summed over the electrons' semiclassical orbits on them, without magnetic breakdown. Except in any section on phonons, the scattering isn't calculated. Every state is assumed to have either the same mean free path λ or the same relaxation time, whose size then cancels from the weak-field Hall coefficient. In r²SCAN, PBEsol, LAK, HSE06 and r²SCAN with spin–orbit coupling the sheets are the program's coarser ones, since the run with the usual ones failed. The Hall tensors for assumed scattering in r²SCAN, PBEsol, LAK, HSE06 and r²SCAN with spin–orbit coupling, at 295 K, and any bands' parts of them, come instead from further runs, in which our own code summed the weak-field limit of Chambers's formula over the sheets' triangles, with no orbits. Those sheets were cut at the usual accuracy, though in LAK, HSE06 and r²SCAN with spin–orbit coupling without the program's optional refinement.", "definitions": "The Hall tensor R is that of E = (R B) × J, and is negative for electrons. Its mean is a third of its trace. The Hall density is 1/|eR|, from that mean, and counts the carriers only for a single round pocket. ρλ is the resistivity times an equal path, and its mean is that of the mean conductivity. The Hall mobility is the size of the mean R over the mean resistivity, so in an anisotropic metal it mixes directions. It's left out where the anisotropy is extreme, or puts it above the mobility for every choice of axes. The ballistic conductance is per area of the named plane. x lies along a, y in the plane of a and b, and z at right angles to both.", "tests": "Our tests, as shares of a Hall tensor's largest component (or of 0.5e-10 m³/C, if that is more), for assumed scattering: in the main method, finer meshes and sheets moved about 4,000 metals' tensors at 0 K by a median 0.3%, about one in 100 by over 10%, and the worst by 56%. Our own sum over the triangles stands in for the orbits where the usual sheets failed, where ρλ differs over tenfold between directions, or where the tensors at 0 and 295 K lie very far apart. In PBEsol, VASP with BoltzTraP2 repeated 131 cells of up to 8 atoms within a median 2.5% for equal paths and 5% for equal times, though a tenth were over about 20% off, and the worst 73%. The finer settings moved the mean transverse magnetoresistance at 100 T nm by a median 0.3% of itself and up to 20%, where it's over 0.001%. HSE06's k-mesh is twice as coarse as the others', and neither it nor the phonons' meshes were tested.", "lab_check": "Our Hall coefficients missed their lab check, which was fixed beforehand for equal paths. In 15 nonmagnetic compounds at room temperature, two of them silicides and none an aluminide, the main method's differed from the measured ones by a median 59%, with one sign wrong, and 5 of 14 elements' signs were wrong too. For equal times the compounds' differed by 57%, with no sign wrong. With the phonons' own scattering they differed by 39%, with no sign wrong, in the 14 that gave a value. Most of the measurements are of films or were read off figures, and three doubtful ones were left out. Other studies of three of our worst misses, which we looked for only afterwards, differ from those used by up to tenfold and lie nearer to ours, so these figures may overstate our errors up to twofold.", "series": ["The Hf–Ni system: Hall coefficients"], "doubts": ["Some of these results are doubtful; see the notes after them."], "with_the_phonons'_scattering": "Its phonons weren't calculated, so its stability is unchecked too.", "Hall_coefficient_at_295_K_for_assumed_scattering_1e-10_m3_C": {"r²SCAN": {"equal_mean_free_paths": {"field along a": 1.99, "field along c": 8.5, "mean": 4.16}, "equal_relaxation_times": {"field along a": 1.58, "field along c": 9.41, "mean": 4.19}}, "PBEsol": {"equal_mean_free_paths": {"field along a": 2.0, "field along c": 6.91, "mean": 3.64}, "equal_relaxation_times": {"field along a": 2.21, "field along c": 7.34, "mean": 3.92}}, "LAK": {"equal_mean_free_paths": {"field along a": 0.621, "field along c": 8.85, "mean": 3.37}, "equal_relaxation_times": {"field along a": 0.096, "field along c": 9.76, "mean": 3.32}}, "HSE06": {"equal_mean_free_paths": {"field along a": 4.62, "field along c": 10.7, "mean": 6.65}, "equal_relaxation_times": {"field along a": 3.15, "field along c": 11.8, "mean": 6.04}}, "r²SCAN with spin–orbit coupling": {"equal_mean_free_paths": {"field along a": 2.44, "field along c": 7.97, "mean": 4.28}, "equal_relaxation_times": {"field along a": 2.65, "field along c": 8.55, "mean": 4.62}}}, "its_mean_for_equal_paths": {"sign": "All 5 methods with a value have it positive, though they share that assumption.", "range_across_methods_1e-10_m3_C": 3.28, "as_percent_of_their_mean_size": 74.0}, "from_that_mean": {"r²SCAN": {"sign": "as of holes", "Hall_density_1e22_per_cm3": 1.5, "Hall_density_per_atom": 0.23, "Hall_mobility_for_each_nm_of_path_cm2_V_s": 1.84}, "PBEsol": {"sign": "as of holes", "Hall_density_1e22_per_cm3": 1.71, "Hall_density_per_atom": 0.263, "Hall_mobility_for_each_nm_of_path_cm2_V_s": 1.64}, "LAK": {"sign": "as of holes", "Hall_density_1e22_per_cm3": 1.86, "Hall_density_per_atom": 0.285, "Hall_mobility_for_each_nm_of_path_cm2_V_s": 1.48}, "HSE06": {"sign": "as of holes", "Hall_density_1e22_per_cm3": 0.939, "Hall_density_per_atom": 0.144, "Hall_mobility_for_each_nm_of_path_cm2_V_s": 2.68}, "r²SCAN with spin–orbit coupling": {"sign": "as of holes", "Hall_density_1e22_per_cm3": 1.46, "Hall_density_per_atom": 0.224, "Hall_mobility_for_each_nm_of_path_cm2_V_s": 1.6}}, "by_band_in_r²SCAN_for_equal_paths": {"about": "The bands near the Fermi level, upwards in energy, but for those with next to no part. Two that a screw axis sticks together on a face of the zone count as one.", "bands": [{"percent_of_the_conductivity": 0.9, "part_of_the_mean_Hall_coefficient_1e-10_m3_C": 0.579}, {"percent_of_the_conductivity": 54.1, "part_of_the_mean_Hall_coefficient_1e-10_m3_C": 11.0}, {"percent_of_the_conductivity": 42.2, "part_of_the_mean_Hall_coefficient_1e-10_m3_C": -5.94}, {"percent_of_the_conductivity": 2.7, "part_of_the_mean_Hall_coefficient_1e-10_m3_C": -1.42}, {"percent_of_the_conductivity": 0.0, "part_of_the_mean_Hall_coefficient_1e-10_m3_C": -0.02}]}, "magnetoresistance": {"about": "The rise of the resistivity in a field, in % and to no finer than 0.001, for equal paths. It depends only on the field times the path. A mean is over fields and currents along x, y and z. These values have no lab check.", "transverse_mean": {"r²SCAN": {"100 T nm": 4.5, "1000 T nm": 110.0}, "PBEsol": {"100 T nm": 4.7, "1000 T nm": 110.0}, "LAK": {"100 T nm": 4.3, "1000 T nm": 110.0}, "HSE06": {"100 T nm": 4.3, "1000 T nm": 120.0}, "r²SCAN with spin–orbit coupling": {"100 T nm": 3.7, "1000 T nm": 100.0}}, "longitudinal_mean": {"r²SCAN": {"100 T nm": 2.1, "1000 T nm": 34.0}, "PBEsol": {"100 T nm": 2.4, "1000 T nm": 35.0}, "LAK": {"100 T nm": 2.1, "1000 T nm": 33.0}, "HSE06": {"100 T nm": 2.2, "1000 T nm": 30.0}, "r²SCAN with spin–orbit coupling": {"100 T nm": 1.6, "1000 T nm": 29.0}}, "in_r²SCAN_at_100_T_nm": {"field along x": {"current along x": 2.1, "current along y": 4.2, "current along z": 4.3}, "field along y": {"current along x": 4.2, "current along y": 2.1, "current along z": 4.3}, "field along z": {"current along x": 4.9, "current along y": 4.9, "current along z": 2.1}}}, "Fermi_surface": {"r²SCAN": {"rho_lambda_1e-16_ohm_m2": {"along a": 22.7, "along c": 22.3, "mean": 22.6}, "mean_speed_1e5_m_s": 2.86, "ballistic_conductance_1e15_S_m2": {"(001)": 0.321, "(100)": 0.328, "(110)": 0.327, "(101)": 0.335, "(111)": 0.336}}, "PBEsol": {"rho_lambda_1e-16_ohm_m2": {"along a": 21.9, "along c": 22.9, "mean": 22.2}, "mean_speed_1e5_m_s": 2.67, "ballistic_conductance_1e15_S_m2": {"(001)": 0.32, "(100)": 0.338, "(110)": 0.338, "(101)": 0.335, "(111)": 0.338}}, "LAK": {"rho_lambda_1e-16_ohm_m2": {"along a": 23.2, "along c": 21.8, "mean": 22.7}, "mean_speed_1e5_m_s": 2.87, "ballistic_conductance_1e15_S_m2": {"(001)": 0.324, "(100)": 0.322, "(110)": 0.32, "(101)": 0.337, "(111)": 0.336}}, "HSE06": {"rho_lambda_1e-16_ohm_m2": {"along a": 25.8, "along c": 23.0, "mean": 24.8}, "mean_speed_1e5_m_s": 3.59, "ballistic_conductance_1e15_S_m2": {"(001)": 0.305, "(100)": 0.294, "(110)": 0.291, "(101)": 0.312, "(111)": 0.309}}, "r²SCAN with spin–orbit coupling": {"rho_lambda_1e-16_ohm_m2": {"along a": 27.0, "along c": 26.1, "mean": 26.7}, "mean_speed_1e5_m_s": 2.52, "ballistic_conductance_1e15_S_m2": {"(001)": 0.272, "(100)": 0.276, "(110)": 0.274, "(101)": 0.285, "(111)": 0.284}}}, "at_0_K": {"Hall_coefficient_1e-10_m3_C": {"r²SCAN": {"equal_mean_free_paths": {"field along a": 3.5, "field along c": 10.1, "mean": 5.71}, "equal_relaxation_times": {"field along a": 2.29, "field along c": 9.82, "mean": 4.8}}}, "largest_change_of_a_component_with_finer_meshes_and_sheets_in_r²SCAN": {"equal_mean_free_paths": {"1e-10_m3_C": 0.015, "percent_of_the_largest_component": 0.1}, "equal_relaxation_times": {"1e-10_m3_C": 0.012, "percent_of_the_largest_component": 0.1}}}, "copper_calculated_likewise": {"Hall_coefficient_at_295_K_1e-10_m3_C": {"with_the_phonons'_scattering": {"r²SCAN": -0.399, "PBEsol": -0.389, "RPBE": -0.477}, "equal_mean_free_paths": {"r²SCAN": -0.357, "PBEsol": -0.358, "LAK": -0.35, "HSE06": -0.375}, "equal_relaxation_times": {"r²SCAN": -0.452, "PBEsol": -0.453, "LAK": -0.444, "HSE06": -0.472}}, "transverse_magnetoresistance_at_100_T_nm_percent": {"r²SCAN": 0.027, "PBEsol": 0.027, "LAK": 0.027, "HSE06": 0.028}}, "structure_in_r²SCAN": {"conventional_cell": {"lengths_A": [9.8084, 9.8084, 6.385], "angles_deg": [90.0, 90.0, 90.0]}, "primitive_vectors_A": [[-4.9042, 4.9042, 3.1925], [4.9042, -4.9042, 3.1925], [4.9042, 4.9042, -3.1925]], "fractional_sites": [["Hf", 0.0, 0.0, 0.0], ["Hf", 0.3102, 0.0919, 0.4021], ["Hf", 0.6898, 0.9081, 0.5979], ["Hf", 0.0919, 0.6898, 0.7817], ["Hf", 0.9081, 0.3102, 0.2183], ["Hf", 0.5863, 0.2449, 0.8312], ["Hf", 0.4137, 0.7551, 0.1688], ["Hf", 0.2449, 0.4137, 0.6586], ["Hf", 0.7551, 0.5863, 0.3414], ["Ni", 0.5, 0.5, 0.0], ["Ni", 0.75, 0.25, 0.5], ["Ni", 0.25, 0.75, 0.5], ["Ni", 0.9856, 0.3249, 0.8945], ["Ni", 0.4304, 0.0911, 0.1055], ["Ni", 0.3249, 0.4304, 0.3393], ["Ni", 0.0911, 0.9856, 0.6607], ["Ni", 0.0144, 0.6751, 0.1055], ["Ni", 0.5696, 0.9089, 0.8945], ["Ni", 0.6751, 0.5696, 0.6607], ["Ni", 0.9089, 0.0144, 0.3393]]}, "notes_on_the_results": {"doubts": ["In HSE06 the program warned of a possible lower state, with a gap or unpaired spins, though true metals can get that warning too. None was searched for.", "In r²SCAN its bands' parts of the mean Hall coefficient for equal paths nearly cancel, so unequal scattering could change even its sign."]}, "run_times": ["relaxation of the crystal in our DFT code, with no result as it ran out of memory: 688 s on 32 vCPUs (Intel Xeon).", "r²SCAN relaxation of the crystal, with a search for lower electronic states, in our DFT code (20 atoms): 192 s on one H100.", "r²SCAN Fermi sheets at 295 K, with their orbits in a magnetic field, in our DFT code, in which at least one calculation stopped for want of memory: 533 s on 16 vCPUs (AMD EPYC 9755).", "r²SCAN Fermi sheets at 295 K, with their orbits in a magnetic field, in our DFT code (20 atoms): 454 s on 16 vCPUs (AMD EPYC 9755).", "r²SCAN Fermi sheets at 0 K, with their orbits in a magnetic field, in our DFT code, 2 runs (20 atoms): 83 to 824 s each on 16 vCPUs (AMD EPYC 9R45, Intel Xeon).", "PBEsol Fermi sheets at 295 K, with their orbits in a magnetic field, in our DFT code, in which at least one calculation stopped for want of memory: 258 s on 16 vCPUs (AMD EPYC).", "PBEsol Fermi sheets at 295 K, with their orbits in a magnetic field, in our DFT code (20 atoms): 490 s on 16 vCPUs (Intel Xeon).", "LAK Fermi sheets at 295 K, with their orbits in a magnetic field, in our DFT code, in which at least one calculation stopped for want of memory: 1,008 s on 16 vCPUs (Intel Xeon).", "LAK Fermi sheets at 295 K, with their orbits in a magnetic field, in our DFT code (20 atoms): 130 s on 16 vCPUs (AMD EPYC 9R45).", "HSE06 Fermi sheets at 295 K, with their orbits in a magnetic field, in our DFT code, in which at least one calculation stopped for want of memory: 1,297 s on 16 vCPUs (Intel Xeon).", "HSE06 Fermi sheets at 295 K, with their orbits in a magnetic field, in our DFT code (20 atoms): 261 s on 16 vCPUs (AMD EPYC).", "r²SCAN with spin–orbit coupling Fermi sheets at 295 K, with their orbits in a magnetic field, in our DFT code, in which at least one calculation stopped for want of memory, 2 runs: 583 to 1,008 s each on 16 vCPUs (Intel Xeon).", "r²SCAN with spin–orbit coupling Fermi sheets at 295 K, with their orbits in a magnetic field, in our DFT code (20 atoms): 325 s on 32 vCPUs (AMD EPYC).", "r²SCAN Fermi sheets at 295 K, for the sum over their triangles, in our DFT code, in which at least one calculation stopped for want of memory: 158 s on 16 vCPUs (AMD EPYC).", "r²SCAN Fermi sheets at 295 K, for the sum over their triangles, in our DFT code (20 atoms): 502 s on 32 vCPUs (AMD EPYC).", "PBEsol Fermi sheets at 295 K, for the sum over their triangles, in our DFT code, in which at least one calculation stopped for want of memory, 2 runs: 285 to 295 s each on 16 vCPUs (Intel Xeon).", "PBEsol Fermi sheets at 295 K, for the sum over their triangles, in our DFT code, 2 runs (20 atoms): 100 to 934 s each on 32 vCPUs (AMD EPYC, Intel Xeon).", "LAK Fermi sheets at 295 K, for the sum over their triangles, in our DFT code (20 atoms): 198 s on 16 vCPUs (AMD EPYC).", "HSE06 Fermi sheets at 295 K, for the sum over their triangles, in our DFT code (20 atoms): 366 s on 16 vCPUs (AMD EPYC).", "r²SCAN with spin–orbit coupling Fermi sheets at 295 K, for the sum over their triangles, in our DFT code, in which at least one calculation stopped for want of memory: 623 s on 16 vCPUs (Intel Xeon).", "r²SCAN with spin–orbit coupling Fermi sheets at 295 K, for the sum over their triangles, in our DFT code (20 atoms): 894 s on 32 vCPUs (Intel Xeon)."]}